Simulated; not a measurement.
{"step": "CH3CCHC(CH3)O* → CH3CCHCCH3* + O*", "face": "RhAl(110)", "about": "Part of a network of reactions for the thermal atomic layer deposition of RhAl on itself. The slab was cut from the crystal at rev-vdW-DF2's lattice (a = 2.990 Å), and is 6.4 Å thick, with its lowest 50% of atoms held and Al and Rh outermost. In rev-vdW-DF2 it had the lowest surface energy of 8 endings of 5 low-index faces that aren't polar, each in its smallest cell, at chemical potentials midway between those of the film's equilibria with its two neighbouring solids. In rev-vdW-DF2's tests of this slab with Cl, CO and an adatom, a finer k-mesh than the energies' moved an energy of adsorption by up to 0.04 eV (2.3%), a wider cell (where the site was the same) by 0.009 eV (0.5%), and more held layers by 0.06 eV (3.7%), where the percentages are of those energies' mean size.", "method": "Plane-wave PAW DFT in our DFT code. rev-vdW-DF2 made the structures and vibrations, from starts that learned potentials proposed, and r²SCAN+rVV10, optB88-vdW and RPBE are single points on those structures. optB88-vdW is close kin to rev-vdW-DF2, so their agreement shows little, and RPBE has no dispersion, so it binds large fragments too weakly. A star marks what is adsorbed. Each fragment is alone in its cell on a clean face, where a film that grows is crowded and rough. Energies are electronic, with no zero-point energy unless they say so. The slab is Al32Rh32, with its lowest 32 atoms held, in a cell of 1.01 nm² by 25 Å, with a dipole correction. Its k-mesh is 2×2 shifted for structures and 3×3 for energies, which are extrapolated from a Gaussian smearing of 0.2 eV. Each energy had a search for lower electronic states. rev-vdW-DF2's also tested for a magnet, and the other methods have spin only where it found one. Wavenumbers are with the slab held still, so by the reduced mass the stretch of a bond to one of its atoms is too low, by up to about half where that atom is much the lighter. Reactants and products are each at their lowest found, and apart, from runs that aren't among those timed here. Atoms count as bonded within 1.22 times the sum of their covalent radii plus 0.1 Å, and hollows of different stacking aren't told apart.", "search": "The learned potential PET-MAD began 18 scans and 40 guesses with the bonds half made, and refined the lowest, which it also tried at 24 other places. Another learned potential climbed from 32 copies of the lowest tops. DFT tried 2 of the lowest paths, and a lower one may exist. Moves between sites and conformers are taken to be faster than the step. One calculator jumped between all these structures, which is the likely cause of any warning on its trajectory's energy.", "known_errors": ["Against 15 barriers of small molecules on Ru, Rh, Ir and NiAl, derived from measurements (three are those of functionals that match molecular beams, one of them RPBE), the mean absolute error was 0.41 eV (46% of the mean size) in rev-vdW-DF2, 0.50 (55%) in r²SCAN+rVV10, 0.35 (39%) in optB88-vdW and 0.16 (18%) in RPBE. On average rev-vdW-DF2 put the 7 from the gas 0.56 eV (77%) too low, the 5 splittings on the surface 0.29 eV (31%) too low and the 3 recombinations 0.28 eV (22%) too high. In rev-vdW-DF2, 29 differences between them of over 0.2 eV (0.87 on average) were 58% off, and 86% had the right sign. So rev-vdW-DF2 missed our pass mark (0.2 eV and 25%, with differences under 50% off and 85% right in sign). RPBE met it. Trends between faces are barely tested. No measured case had a halogen, a precursor or a large ligand, or was on Mo or a silicide.", "A random 162 steps were searched again on PET-MAD alone, about three times as hard and from another seed. In rev-vdW-DF2 its top was over 0.1 eV lower (about 14% of a typical barrier) in 24, and that much higher in 11. Only 10 of the lower ones were converged saddles that lead to the products, and those were at most 0.5 eV lower.", "As a test of the program alone, VASP made r²SCAN+rVV10 single points on the same structures for 1099 steps of smaller fragments without spin. Its barriers differed from our DFT code's by a mean 0.004 eV (0.6% of their mean size), and by at most 0.03."], "outcome": "The top is a saddle that was converged on DFT's forces, with a negative curvature along its mode. DFT relaxations from its two sides gave the structures before and after it. Those could stop at 0.05 eV/Å, so either may be a shelf and no true minimum.", "top_above_the_reactants_eV": {"rev-vdW-DF2": 0.51, "r²SCAN+rVV10": 0.57, "optB88-vdW": 0.42, "RPBE": 0.69, "range": "0.27 eV, 49% of their mean size (0.15 eV without RPBE)"}, "reaction_energy_eV": {"rev-vdW-DF2": -0.31, "r²SCAN+rVV10": -0.31, "optB88-vdW": -0.43, "RPBE": -0.26, "range": "0.17 eV, 52% of their mean size (0.12 eV without RPBE)", "signs": "agree"}, "rates": {"about": "By transition-state theory, at kT/h over the highest in free energy of the top and the two sides, with no tunnelling, diffusion or count of equivalent paths. Where two fragments meet, a constant is per site, and is to be multiplied by both coverages. The adsorbate's atoms vibrate harmonically on a rigid slab, with imaginary modes and those under 50 cm⁻¹ raised to that, which understates the entropy of what is loosely bound.", "°C": [200, 300, 400], "forward": {"rev-vdW-DF2_zero_point_change_to_the_top_eV": -0.06, "rev-vdW-DF2_prefactor_over_the_top_at_300_°C_per_s": "2.3e+12", "log10_rate_constant_per_s": {"rev-vdW-DF2": [7.5, 8.4, 9.0], "r²SCAN+rVV10": [6.9, 7.9, 8.6], "optB88-vdW": [8.5, 9.2, 9.7], "RPBE": [5.6, 6.8, 7.7], "range": [2.9, 2.4, 2.0], "range_without_RPBE": [1.6, 1.3, 1.1]}}, "backward": {"rev-vdW-DF2_zero_point_change_to_the_top_eV": 0.0, "rev-vdW-DF2_prefactor_over_the_top_at_300_°C_per_s": "6.6e+11", "log10_rate_constant_per_s": {"rev-vdW-DF2": [3.1, 4.6, 5.7], "r²SCAN+rVV10": [2.5, 4.1, 5.3], "optB88-vdW": [2.8, 4.4, 5.5], "RPBE": [1.7, 3.5, 4.7], "range": [1.4, 1.1, 1.0], "range_without_RPBE": [0.6, 0.5, 0.4]}}}, "in_rev-vdW-DF2": {"apart": {"CH3CCHC(CH3)O*": "C to 1 Al and 2 Rh; C to 1 Rh; O to 1 Al", "CH3CCHCCH3*": "C to 1 Rh (×2)", "O*": "O to 2 Al and 1 Rh"}, "along_the_path": {"before": {"eV_against_the_top_on_the_structures_mesh": -0.03, "parting_C8–O13_Å": 1.55, "bonded": "C to 1 Rh (×2); O to 2 Al"}, "top": {"eV_against_the_top_on_the_structures_mesh": 0.0, "parting_C8–O13_Å": 1.74, "bonded": "C to 1 Rh (×2); O to 2 Al"}, "after": {"eV_against_the_top_on_the_structures_mesh": -0.69, "parting_C8–O13_Å": 2.99, "bonded": "C to 1 Rh (×2); O to 2 Al and 1 Rh"}}, "at_the_top": {"bonds_to_the_slab_Å": {"C5–Rh(s)": [2.08], "C8–Rh(s)": [2.1], "O13–Al(s)": [1.88, 1.88]}, "own_bonds_Å": {"C1–C5": 1.51, "C5–C6": 1.36, "C6–C8": 1.47, "C8–C9": 1.51, "C8–O13": 1.74}, "bader_charge_e": -1.54, "bader_charges_e": {"C1": 0.02, "C5": -0.23, "C6": -0.05, "C8": 0.02, "C9": 0.03, "O13": -1.35}, "work_function_eV": {"clean": 5.05, "with_it": 4.54}, "d_band_centre_of_the_bonded_atoms_when_clean_eV": -1.61, "largest_move_of_a_slab_atom_Å": 0.22, "wavenumbers_cm-1": "299i 56 118 129 166 211 240 250 268 339 363 372 444 488 539 558 806 924 960 989 992 1027 1089 1178 1279 1342 1346 1402 1407 1410 1411 1509 2884 2892 2927 2940 2957 2982 2989", "structure_Å": "C1 0.00 0.00 2.87; H2 -1.08 -0.02 2.63; H3 0.11 0.30 3.93; H4 0.34 -1.04 2.75; C5 0.74 0.93 1.94; C6 1.30 2.04 2.50; H7 1.19 2.18 3.59; C8 2.01 3.12 1.82; C9 2.75 4.02 2.78; H10 3.60 3.45 3.20; H11 3.18 4.92 2.30; H12 2.10 4.33 3.61; O13 0.74 4.14 1.20; Rh(s) 0.92 0.41 -0.07; Rh(s) 2.77 2.71 -0.09; Al(s) 1.68 5.21 -0.02; Al(s) -0.01 2.83 0.08"}}, "run_times": ["a search for a fragment's poses with the learned potential PET-MAD (77 atoms): 414 s on 16 vCPUs (AMD EPYC).", "a search for a step's saddles with the learned potential PET-MAD (77 atoms): 932 s on 16 vCPUs (AMD EPYC).", "rev-vdW-DF2 search for a saddle and its ends in our DFT code, with the learned potential PET-MAD choosing the steps (77 atoms): 316 s on 16 vCPUs (AMD EPYC).", "rev-vdW-DF2 relaxation of a slab in our DFT code (64 atoms): 21 s on 16 vCPUs (AMD EPYC).", "rev-vdW-DF2 single point on a slab in our DFT code, with a search for lower electronic states, 3 runs (64 to 77 atoms): 12 to 165 s each on 16 vCPUs (AMD EPYC).", "r²SCAN+rVV10 single point on a slab in our DFT code, with a search for lower electronic states, 2 runs (64 to 77 atoms): 72 to 87 s each on 16 vCPUs (AMD EPYC).", "optB88-vdW single point on a slab in our DFT code, with a search for lower electronic states, 2 runs (64 to 77 atoms): 21 to 39 s each on 16 vCPUs (AMD EPYC).", "RPBE single point on a slab in our DFT code, with a search for lower electronic states, 2 runs (64 to 77 atoms): 18 to 23 s each on 16 vCPUs (AMD EPYC).", "searches for saddles and their ends with a learned potential, and not DFT (77 atoms): 25 s on one shared H100.", "rev-vdW-DF2 force constants of an adsorbate by finite differences in our DFT code, 3 runs (77 atoms): 206 to 452 s each on 16 vCPUs (AMD EPYC, Intel Xeon)."]}